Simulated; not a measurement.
{"film": "amorphous In–Hf–Zn oxide (In:Hf:Zn = 3:1:2)", "defect": "one H in an oxygen vacancy", "series": "Single H atoms in oxygen vacancies in amorphous In–Hf–Zn oxide (In:Hf:Zn = 3:1:2), from site to site", "method": "Plane-wave PAW DFT in our DFT code, at the one k-point (¼, ¼, ¼) and at the film's own fixed lattice. r²SCAN found the structures, with the middle of a smooth cutoff at 330 eV in the searches and then at 540 eV. HSE06, DD-PBE0 and HISS are single points at those structures, at 510 eV. DD-PBE0 has 1/ε∞ = 0.251 of exact exchange, by the film's calculated ε∞, and HISS is a double range-separated hybrid. An even number of electrons was relaxed without spin, and then tested for a lower magnetic state in r²SCAN, but in the hybrids only at saddles with a narrow gap. \"HSE06, relaxed\" is no single point, but has each structure converged again in HSE06. At each charge DFT relaxed starting structures about the site, and for a full shell that stayed there a learned potential proposed more. The lowest form at the site was taken, which needn't be the lowest in the cell. Where hops were searched, it then settled, step by step, into any lower minimum that it reaches with its electrons kept, either over less than 0.2 eV or, if that minimum is no hop away, by a way no higher than its lowest hop. Values are for the settled form unless they say otherwise. Only forms with the H on metal were searched, and a hydroxyl beside trapped electrons may lie lower, as one did by 1.1 eV in r²SCAN in a cell of amorphous SnO₂. Further electrons count as the defect's if a metal within 4.2 Å of the H has a good share of them, so their trap may be a new bond beside it. Some starts at −1 moved metals, an O or the H by 1 to 3 Å to make room for one, and how fast such a form arises is unknown. The learned potential followed up only the first round of those starts, and only where that gave a new or lower form. A formation energy has the Fermi level at the conduction edge, counts O from ½O₂ and H from ½H₂ at rest, and has Kumagai and Oba's correction for a charge's images. A level (q/q′) is the Fermi level at which those charges tie. Levels are counted from the same method's conduction edge in the perfect cell, with its atoms at rest, so a negative one is in the gap and a positive one in the band. That edge is at Γ, from a 2×2×2 mesh. Electrons that spread over more than a quarter of the atoms are the band's, and give no value. Atoms' shares and charges, lengths and harmonic wavenumbers are r²SCAN's. A free energy adds the ideal gas and three modes for each atom that comes or goes, and no other change in the film's vibrations or edges. To see whether the glass itself had relaxed, each full shell's form was undone, with any missing O put back in the best of up to 25 holes. A form one hop away wasn't, and may include such a gain. It's the end of one of the lowest few hops, and others may end lower. A metal counts as bonded to O and to H within 2.65 and 2.45 Å for In, 2.75 and 2.45 Å for Hf and 2.5 and 2.25 Å for Zn. A bond to O is broken or made if it passes that by 0.15 Å on both sides. Coordinates are in Å from the O, the vacant site, the H or the middle of two H.", "film's_making": "The film is modelled by 6 cubic and periodic cells of 145 atoms, with no surface and no hydrogen of their own. They're fully oxidised (In at +3, Hf at +4, Zn at +2), so no cation dopes them, and they have no carriers. A learned potential cooled each from a melt, at 30 K/ps from 1,900 to 700 K, at no pressure. Its cations began mixed at random, and cells so small can't show whether they would separate. 1 more of this film's cells was dropped for beginning to crystallise. r²SCAN relaxed the cells to zero pressure, though a cube keeps a shear stress, mostly of 1 to 2 GPa, and aged them: it put a vacancy (neutral, and +2) or a proton at each O, or a hydride beside each metal atom, relaxed, undid that and relaxed again, and kept forms that were over 0.04 eV lower with no O–O or metal–metal bond. A wider search can still find lower ones. A sputtered or ALD film isn't made so, and its structure may differ.", "known_errors": "A random sample of defects was repeated, across some tens of amorphous oxides of In or Sn with various other cations. At the same structures, 34 r²SCAN levels differed in VASP by 0.03 eV, and 70 formation energies by 0.05 (root mean squares; 2 and 4% of the gap). From each method's conduction edge, 136 levels lay on average 0.53 eV higher in r²SCAN than in the RPA with G₀W₀'s edge, and 0.38 higher in HSE06 (20 and 14% of G₀W₀'s gap). DD-PBE0's and HISS's differed from the RPA's by 2 and 4% of it (root mean squares), though their gaps are 19 and 23% wider. None of those was a one-electron level, or that of a hydroxyl's own search. The following tests are of the same methods in amorphous In–Ga–Zn oxides, and not in this film. At 34 sites r²SCAN's search was repeated with twice the effort and another seed. Of their 60 forms, 49 kept their energy within 0.05 eV. Seven came out lower, by up to 0.4 eV (about 30% of r²SCAN's gap), and four higher, by up to 0.75. Forms in five compositions were relaxed again in cells eight times as large, in r²SCAN at the lower cutoff and with no new search. Some bare vacancies then gave their electrons to the band, and fell by 0.4 to 1.5 eV (30% of r²SCAN's gap or more), so the small cell can hold forms that a film wouldn't. They were all three neutral ones whose filled level lay within 0.3 eV of the conduction edge, three of 13 from there to 0.7, and seven of nine at +1 within 0.6, but none of 13 deeper forms. With electrons kept at the defect, 39 levels moved by 0.05 eV (root mean square; 4% of that gap), and 81 formation energies by 0.06, but 20 others, in which more than five atoms move over 0.5 Å, by 0.18 (15%). Those tests were made before starts that rearrange the film were added at −1. With about twice the starts, that form's energy then stayed within 0.05 eV at 11 of 16 sites, fell at two, by up to 0.7 eV (about half of r²SCAN's gap), and rose at three, by up to 0.5. In cells eight times as large, 20 forms with two electrons trapped beside one H were relaxed again too. Five of the nine whose filled level lay over r²SCAN's conduction edge or within 0.3 eV of it gave them to the band, but none of 11 deeper ones. With their electrons kept, their levels moved by 0.05 eV (root mean square; 3% of r²SCAN's gap).", "lab_check": "Nothing that this method gives for defects in this film has been checked against measurements. Against six measured amorphous oxides with Sn or Mg, HSE06's gaps were on average 31% too narrow, and HISS's and DD-PBE0's 12 and 15% off (root mean squares). What follows is of the same method in oxides of In, Ga and Zn alone. We found no measured thermodynamic level or formation energy of this defect in an amorphous film, so those and their trends with composition are unchecked. In crystalline ZnO, r²SCAN makes H on an O site a shallow donor, as is observed. Five of hydrogen's harmonic wavenumbers in crystalline ZnO and In₂O₃ were 5.3% from measured ones in r²SCAN (root mean square, with the stretches' anharmonicity taken out), which just misses our bar of 5%. This defect's two were 8% low and 5% high. HSE06's gap of amorphous InGaZnO₄ is 21% under measured ones, and DD-PBE0's and HISS's are 8 to 9% over.", "cell": {"atoms": "In30 Hf10 Zn20 O85", "side_Å": 12.27, "film's_density_g/cm³": 7.16}, "site": "cell 4, site 125 (Hf2), an O that was chosen at random, apart from its cell's others", "that_O_in_the_perfect_film": {"its_metals_(and_how_many_O_each_has)": "Hf at 1.95 Å (6 O), Hf at 2.01 Å (6 O)", "Bader_charge_e": -1.32, "electron's_potential_energy_over_the_mean_at_O_eV": 0.32, "atoms_within_3.5_Å_xyz": "O 0.00 0.00 0.00; Hf -1.40 0.03 1.36; Hf 2.00 0.15 0.14; O 1.65 -1.23 -1.47; In -0.07 -0.44 -2.63; O -0.30 1.58 -2.28; O 1.99 -0.52 2.05; O -2.56 1.34 0.39; O -0.32 1.11 2.82; O -0.58 -1.80 2.43; O 2.13 2.12 0.83; Zn 0.91 -2.90 -0.85; O -2.65 -1.60 0.91; O -0.77 -2.35 -2.12; In -1.81 2.51 -1.23; O -0.72 3.33 0.33"}, "cell's_gap_eV": {"r²SCAN": 1.33, "HSE06": 2.31, "DD-PBE0": 3.03, "HISS": 3.18, "HSE06, relaxed": 2.39}, "calculated_static_permittivity_in_the_correction": 17.2, "charges": [{"charge": "+1", "starting_structures": "25", "hydrogen_is": "H on metal", "hydrogen": [{"nearest_O_Å": 2.432, "its_metals": "Hf at 1.96 Å (5 O), Hf at 2.00 Å (5 O)", "Bader_charge_e": -0.63}], "from_the_chosen_site_Å": 0.24, "film's_change": {"furthest_move": "O by 0.31 Å"}, "atoms_within_3.5_Å_xyz": "H 0.00 0.00 0.00; Hf -1.53 0.03 1.23; Hf 1.99 0.17 -0.07; O 1.43 -1.14 -1.60; O 1.90 -0.52 1.82; O -0.26 1.44 -2.25; O -2.58 1.24 0.08; O -0.40 1.14 2.60; O -0.65 -1.79 2.19; O 2.04 2.11 0.59; In -0.19 -0.50 -2.97; Zn 0.81 -2.91 -1.08; O -2.71 -1.60 0.68; O -0.80 3.31 0.11; In -1.87 2.52 -1.47; O -0.84 -2.40 -2.37", "H's_wavenumbers_cm⁻¹": [1734, 846, 587], "formation_energy_eV": {"r²SCAN": 3.77, "HSE06": 3.75, "DD-PBE0": 4.08, "HISS": 4.31, "HSE06, relaxed": 3.79}, "of_which_the_images'_correction_in_r²SCAN_eV": 0.09, "to_add_for_a_free_energy_eV": {"for its O, against 0.2 bar of O₂": {"100 °C": -0.39}, "for its H, against 0.05 bar of H₂": {"100 °C": 0.31, "250 °C": 0.43}, "note": "Those two gases can't be in equilibrium together. In H₂, water sets a far lower potential for O, which wasn't calculated."}}, {"charge": "0", "starting_structures": "8, of which 1 trapped their charge elsewhere in the film and 4 gave electrons to the conduction band", "hydrogen_is": "H on metal", "hydrogen": [{"nearest_O_Å": 2.371, "its_metals": "Hf at 1.90 Å (6 O), Hf at 1.91 Å (5 O)", "Bader_charge_e": -0.59}], "trapped_electrons": {"of_the_highest_filled_level": "Zn with 3 O has 25% (and gains 0.36 e), In with 5 O has 16% (and gains 0.30 e)", "closest_of_those_metals": "Zn–In at 2.93 Å, against 3.19 in the perfect film"}, "from_the_chosen_site_Å": 0.67, "film's_change": {"furthest_move": "O by 2.22 Å", "move_over_0.5_Å": "2 O", "bonds_broken": "2 Zn–O", "bonds_made": "1 Hf–O and 1 Zn–O"}, "trapped_electrons'_Kohn–Sham_level_eV": {"r²SCAN": -0.71, "HSE06": -1.26, "DD-PBE0": -1.95, "HISS": -1.83}, "formation_energy_eV": {"r²SCAN": 4.93, "HSE06": 4.9, "DD-PBE0": 4.91, "HISS": 5.33}}, {"charge": "−1", "starting_structures": "67, of which 39 gave electrons to the conduction band, 4 trapped their charge elsewhere in the film and 1 went to another place or bonding", "hydrogen_is": "H on metal", "hydrogen": [{"nearest_O_Å": 2.376, "its_metals": "Hf at 1.94 Å (5 O), Hf at 1.97 Å (6 O)", "Bader_charge_e": -0.6}], "trapped_electrons": {"of_the_highest_filled_level": "In with 3 O has 22% (and gains 0.73 e), In with 5 O has 12% (and gains 0.37 e)", "closest_of_those_metals": "In–In at 2.81 Å, against 3.48 in the perfect film"}, "from_the_chosen_site_Å": 0.55, "film's_change": {"furthest_move": "O by 2.50 Å", "move_over_0.5_Å": "3 O and 2 In", "bonds_broken": "4 In–O and 2 Zn–O", "bonds_made": "2 In–O, 1 Hf–O and 1 Zn–O"}, "atoms_within_3.5_Å_xyz": "H 0.00 0.00 0.00; Hf 1.92 -0.05 -0.28; Hf -1.67 -0.45 0.92; O -1.87 -0.71 -1.29; O -0.47 0.71 2.39; O 1.85 -0.83 1.57; O 1.31 -1.39 -1.78; O 1.90 1.89 0.38; O -0.13 1.12 -2.56; In -1.84 1.57 -1.51; O -2.66 1.28 0.46; O -0.77 -2.18 1.99; In -0.46 -0.89 -3.08; O -1.04 3.18 -0.40; Zn 0.90 -3.12 -1.19", "H's_wavenumbers_cm⁻¹": [1795, 918, 585], "trapped_electrons'_Kohn–Sham_level_eV": {"r²SCAN": -0.98, "HSE06": -1.62, "DD-PBE0": -2.3, "HISS": -2.17, "HSE06, relaxed": -1.62}, "formation_energy_eV": {"r²SCAN": 4.46, "HSE06": 4.11, "DD-PBE0": 3.8, "HISS": 4.14, "HSE06, relaxed": 4.08}, "of_which_the_images'_correction_in_r²SCAN_eV": 0.06, "to_add_for_a_free_energy_eV": {"for its O, against 0.2 bar of O₂": {"100 °C": -0.39}, "for its H, against 0.05 bar of H₂": {"100 °C": 0.32}, "note": "Those two gases can't be in equilibrium together. In H₂, water sets a far lower potential for O, which wasn't calculated."}}], "level_(+1/−1)_from_the_conduction_edge_eV": {"r²SCAN": 0.34, "HSE06": 0.18, "DD-PBE0": -0.14, "HISS": -0.09, "HSE06, relaxed": 0.15}, "stable_charge_at_the_conduction_edge,_before_any_hop": {"r²SCAN": "+1", "HSE06": "+1", "DD-PBE0": "−1", "HISS": "−1", "HSE06, relaxed": "+1"}, "those_methods_agree_on_it": false, "notes": ["At charge 0, relaxing in HSE06 led to another structure, with a move of 0.6 Å, so that has no value."], "note_on_the_runs": "A run of rough relaxations has up to four, with the time of all and the steps of the longest.", "run_times": ["rough r²SCAN relaxations of a search, in our DFT code, 42 runs (145 atoms): 78 to 1,972 s each on 4 vCPUs (AMD EPYC, Intel Xeon).", "relaxations with a learned potential, and not DFT, 2 runs (145 atoms): 6 s each on one shared H100.", "r²SCAN relaxation and single point, in our DFT code, 4 runs (145 atoms): 388 to 623 s each on 8 vCPUs (AMD EPYC, Intel Xeon).", "single points in HSE06, DD-PBE0, HISS, with the search for lower states, in our DFT code, 4 runs (145 atoms): 43 to 111 s each on one H100.", "HSE06 relaxation and single point, in our DFT code, 4 runs (145 atoms): 25 to 66 s each on one H100.", "r²SCAN force constants by finite differences, in our DFT code, 3 runs (145 atoms): 268 to 454 s each on 8 vCPUs (Intel Xeon).", "the molecule O₂ in each method, in our DFT code (2 atoms): 559 s on 8 vCPUs (Intel Xeon).", "the molecule H₂ in each method, in our DFT code (2 atoms): 128 s on 8 vCPUs (AMD EPYC).", "single points in r²SCAN, HSE06, DD-PBE0, HISS, with the search for lower states, in our DFT code (145 atoms): 110 s on one H100.", "single points in HSE06, with the search for lower states, in our DFT code (145 atoms): 35 s on one H100."]}